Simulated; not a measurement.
{"material": "Zn₀.₈₇₅Cd₀.₁₂₅S₀.₁₂₅Se₀.₈₇₅/Al₀.₅₆₂₅Ga₀.₄₃₇₅As on GaAs(110)", "family": "junctions between semiconductors of different families", "design": {"substrate": "GaAs", "face": "110", "first": "Zn0.875Cd0.125S0.125Se0.875", "second": "Al0.5625Ga0.4375As"}, "junction": "Zn₀.₈₇₅Cd₀.₁₂₅S₀.₁₂₅Se₀.₈₇₅/Al₀.₅₆₂₅Ga₀.₄₃₇₅As on GaAs(110)", "substrate": "GaAs", "face": "110", "method": "VASP. Each layer is strained to the substrate's lattice and relaxed in r²SCAN+rVV10. Its band edges are HSE06's, plus the shift that spin–orbit coupling gives the valence edge in r²SCAN. A superlattice of the two, relaxed in r²SCAN, lines them up. An alloy's conduction edge is the centre of its lowest unfolded valley. Its valence edge comes from the centre of its cell's three top levels, split again by the standard three-band formula, with its parents' calculated splitting under this strain and the cell's own strength of spin–orbit coupling.", "check_against_measurements": {"summary": "Against 14 measured junctions between families, the barrier for holes missed by 0.38 eV on average and by up to 0.75. Ten have germanium or its tin alloy as one side, six of them from one laboratory, and all ten steps came out too large in size. Only two join a III–V to a II–VI, and both came out about 0.2 eV too small. The other two, with silicon and copper chloride, came out 0.6 eV too small, and silicon-rich layers were left out of these rules after that was seen. Ten were measured on (001), where the offset depends on the interface's make-up, and all were calculated on (110). Barriers for electrons missed by 0.34 on average, their changes were no better than predicting none, and the gaps weren't scored.", "properties": {"barrier for holes": {"bar": "missed, with values 0.38 eV off on average against a bar of 0.34, though its error in a change is 0.17 where predicting no change has 0.49", "least_change_taken_as_resolved": "0.65 eV"}}, "failed": {"barrier for electrons": "an error in a change of 0.34 eV, against a bar of 0.17 and 0.33 for predicting no change"}}, "limits": "The atoms are at rest and the interfaces abrupt. Each layer is taken as coherent and uniform, whether or not it could be grown so. This method's gaps are mostly too small, by up to about 0.3 eV in cubic III–V compounds, 0.5 in cubic II–VI ones and 0.9 in ZnO, so it can close a narrow gap that is really open. Real interfaces between families mix and dope each other, which is left out. Against the centre of the top levels in cells of 256 atoms, in r²SCAN without spin–orbit coupling, an alloy's valence edge was mostly within 0.04 eV, but up to 0.12 too low in alloys of very unlike anions, whose highest, partly localised level lay up to 0.18 above it. The small cell also mixes the valleys, so the conduction edge can lie 0.3 eV above the cell's lowest level, and is then uncertain by about 0.1.", "definition": "A barrier is the step in energy that a carrier meets in passing from the first layer into the second, as the mean of the superlattice's two interfaces. For electrons it is the second layer's conduction edge less the first's, and for holes the first layer's valence edge less the second's.", "barriers_eV": {"HSE06": {"electrons": 0.43, "holes": -0.721}, "HSE06 with spin–orbit coupling": {"electrons": 0.43, "holes": -0.711}}, "alignment_as_calculated": "of type II, with electrons in the first layer and holes in the second, whose edges lie 1.51 eV apart, though its smaller barrier is near enough to zero for the method's error to change the type", "first_layer": {"material": "Zn0.875Cd0.125S0.125Se0.875", "cell": "one special quasirandom structure of 32 atoms", "unstrained_a_by_Vegards_law_A": 5.672, "mean_strain_in_plane_percent": -0.37, "strain_along_growth_axis_percent": 0.24, "mean_tensile_stress_in_plane_GPa": -0.5, "mean_bond_lengths_A": {"Cd–S": 2.518, "Cd–Se": 2.599, "Zn–S": 2.354, "Zn–Se": 2.446}, "band_gap_eV": {"HSE06": 2.333, "HSE06 with spin–orbit coupling": 2.223}, "HSE06_valleys_above_conduction_edge_eV": {"Γ": [0.0], "L": [1.33, 1.33, 1.28, 1.29], "X": [1.51, 1.52, 1.48], "Δ": [1.63, 1.63, 1.59]}, "splitting_of_top_two_valence_bands_from_its_parents_under_this_strain_eV": 0.025, "small_cells_own_highest_level_above_the_valence_edge_eV": 0.003, "structure_before_relaxing": {"cell_A": [[7.992, 0.0, 0.0], [0.0, 11.302, 0.0], [0.0, 0.0, 8.039]], "symbols": ["Zn", "S", "Cd", "Se", "Zn", "Se", "Zn", "Se", "Zn", "Se", "Zn", "S", "Cd", "Se", "Zn", "Se", "Zn", "Se", "Zn", "Se", "Zn", "Se", "Zn", "Se", "Zn", "Se", "Zn", "Se", "Zn", "Se", "Zn", "Se"], "positions_A": [[0.0, 0.0, 1.005], [0.0, 1.413, 3.015], [1.998, 2.826, 3.015], [1.998, 4.238, 1.005], [0.0, 0.0, 5.025], [0.0, 1.413, 7.034], [1.998, 2.826, 7.034], [1.998, 4.238, 5.025], [0.0, 5.651, 1.005], [0.0, 7.064, 3.015], [1.998, 8.476, 3.015], [1.998, 9.889, 1.005], [0.0, 5.651, 5.025], [0.0, 7.064, 7.034], [1.998, 8.476, 7.034], [1.998, 9.889, 5.025], [3.996, 0.0, 1.005], [3.996, 1.413, 3.015], [5.994, 2.826, 3.015], [5.994, 4.238, 1.005], [3.996, 0.0, 5.025], [3.996, 1.413, 7.034], [5.994, 2.826, 7.034], [5.994, 4.238, 5.025], [3.996, 5.651, 1.005], [3.996, 7.064, 3.015], [5.994, 8.476, 3.015], [5.994, 9.889, 1.005], [3.996, 5.651, 5.025], [3.996, 7.064, 7.034], [5.994, 8.476, 7.034], [5.994, 9.889, 5.025]]}, "structure_after_relaxing": {"cell_A": [[7.992, 0.0, 0.0], [0.0, 11.302, 0.0], [0.0, 0.0, 8.041]], "symbols": ["Zn", "S", "Cd", "Se", "Zn", "Se", "Zn", "Se", "Zn", "Se", "Zn", "S", "Cd", "Se", "Zn", "Se", "Zn", "Se", "Zn", "Se", "Zn", "Se", "Zn", "Se", "Zn", "Se", "Zn", "Se", "Zn", "Se", "Zn", "Se"], "positions_A": [[0.04, -0.036, 1.04], [-0.106, 1.276, 2.994], [1.937, 2.747, 2.987], [1.992, 4.321, 0.912], [-0.018, 0.023, 4.979], [0.011, 1.378, 7.047], [2.012, 2.789, 7.061], [2.1, 4.22, 5.118], [-0.023, 5.685, 0.995], [0.015, 7.186, 2.906], [2.026, 8.572, 2.943], [1.996, 9.929, 1.014], [-0.023, 5.702, 5.041], [0.01, 7.21, 7.151], [2.023, 8.588, 7.11], [1.987, 9.905, 5.019], [3.941, -0.078, 0.995], [4.082, 1.278, 2.999], [6.04, 2.719, 2.978], [6.008, 4.215, 1.017], [4.006, -0.026, 5.049], [3.989, 1.361, 7.066], [5.985, 2.78, 7.063], [5.905, 4.109, 5.005], [4.025, 5.672, 1.0], [3.988, 7.085, 3.008], [5.971, 8.515, 3.0], [5.986, 9.908, 1.001], [4.024, 5.685, 5.029], [3.998, 7.105, 7.042], [5.976, 8.524, 7.05], [6.002, 9.879, 5.029]]}}, "second_layer": {"material": "Al0.5625Ga0.4375As", "cell": "one special quasirandom structure of 32 atoms", "unstrained_a_by_Vegards_law_A": 5.659, "mean_strain_in_plane_percent": -0.14, "strain_along_growth_axis_percent": 0.1, "mean_tensile_stress_in_plane_GPa": -0.3, "mean_bond_lengths_A": {"Al–As": 2.449, "Ga–As": 2.449}, "band_gap_eV": {"HSE06": 2.042, "HSE06 with spin–orbit coupling": 1.943}, "HSE06_valleys_above_conduction_edge_eV": {"X": [0.02, 0.02, 0.0], "Δ": [0.1, 0.1, 0.08], "Γ": [0.14], "L": [0.29, 0.3, 0.26, 0.28]}, "splitting_of_top_two_valence_bands_from_its_parents_under_this_strain_eV": 0.012, "small_cells_own_highest_level_above_the_valence_edge_eV": -0.002, "structure_before_relaxing": {"cell_A": [[7.992, 0.0, 0.0], [0.0, 11.302, 0.0], [0.0, 0.0, 8.01]], "symbols": ["Al", "As", "Al", "As", "Al", "As", "Ga", "As", "Al", "As", "Al", "As", "Al", "As", "Al", "As", "Al", "As", "Ga", "As", "Ga", "As", "Ga", "As", "Ga", "As", "Al", "As", "Ga", "As", "Ga", "As"], "positions_A": [[0.0, 0.0, 1.001], [0.0, 1.413, 3.004], [1.998, 2.826, 3.004], [1.998, 4.238, 1.001], [0.0, 0.0, 5.006], [0.0, 1.413, 7.009], [1.998, 2.826, 7.009], [1.998, 4.238, 5.006], [0.0, 5.651, 1.001], [0.0, 7.064, 3.004], [1.998, 8.476, 3.004], [1.998, 9.889, 1.001], [0.0, 5.651, 5.006], [0.0, 7.064, 7.009], [1.998, 8.476, 7.009], [1.998, 9.889, 5.006], [3.996, 0.0, 1.001], [3.996, 1.413, 3.004], [5.994, 2.826, 3.004], [5.994, 4.238, 1.001], [3.996, 0.0, 5.006], [3.996, 1.413, 7.009], [5.994, 2.826, 7.009], [5.994, 4.238, 5.006], [3.996, 5.651, 1.001], [3.996, 7.064, 3.004], [5.994, 8.476, 3.004], [5.994, 9.889, 1.001], [3.996, 5.651, 5.006], [3.996, 7.064, 7.009], [5.994, 8.476, 7.009], [5.994, 9.889, 5.006]]}, "structure_after_relaxing": {"cell_A": [[7.992, 0.0, 0.0], [0.0, 11.302, 0.0], [0.0, 0.0, 8.011]], "symbols": ["Al", "As", "Al", "As", "Al", "As", "Ga", "As", "Al", "As", "Al", "As", "Al", "As", "Al", "As", "Al", "As", "Ga", "As", "Ga", "As", "Ga", "As", "Ga", "As", "Al", "As", "Ga", "As", "Ga", "As"], "positions_A": [[-0.001, 0.003, 1.001], [0.001, 1.413, 3.004], [2.0, 2.827, 3.006], [1.997, 4.237, 1.002], [-0.001, 0.006, 5.008], [-0.0, 1.414, 7.01], [2.001, 2.828, 7.008], [1.996, 4.239, 5.007], [0.0, 5.653, 1.0], [0.0, 7.062, 3.005], [1.998, 8.476, 3.004], [1.998, 9.89, 1.002], [-0.0, 5.654, 5.008], [0.001, 7.063, 7.009], [1.997, 8.48, 7.01], [1.997, 9.889, 5.007], [3.997, -0.001, 1.001], [3.995, 1.41, 3.002], [5.99, 2.826, 3.006], [5.995, 4.237, 1.001], [3.998, 0.003, 5.008], [3.996, 1.411, 7.012], [5.991, 2.827, 7.008], [5.996, 4.238, 5.007], [3.998, 5.647, 1.0], [3.996, 7.061, 3.004], [5.993, 8.473, 3.003], [5.994, 9.889, 1.002], [3.997, 5.647, 5.008], [3.994, 7.062, 7.01], [5.992, 8.476, 7.009], [5.995, 9.888, 5.005]]}}, "superlattice_before_relaxing": {"cell_A": [[7.992, 0.0, 0.0], [0.0, 11.302, 0.0], [0.0, 0.0, 32.103]], "symbols": ["Zn", "S", "Cd", "Se", "Zn", "Se", "Zn", "Se", "Zn", "Se", "Zn", "S", "Cd", "Se", "Zn", "Se", "Zn", "Se", "Zn", "Se", "Zn", "Se", "Zn", "Se", "Zn", "Se", "Zn", "Se", "Zn", "Se", "Zn", "Se", "Zn", "S", "Cd", "Se", "Zn", "Se", "Zn", "Se", "Zn", "Se", "Zn", "S", "Cd", "Se", "Zn", "Se", "Zn", "Se", "Zn", "Se", "Zn", "Se", "Zn", "Se", "Zn", "Se", "Zn", "Se", "Zn", "Se", "Zn", "Se", "Al", "As", "Al", "As", "Al", "As", "Ga", "As", "Al", "As", "Al", "As", "Al", "As", "Al", "As", "Al", "As", "Ga", "As", "Ga", "As", "Ga", "As", "Ga", "As", "Al", "As", "Ga", "As", "Ga", "As", "Al", "As", "Al", "As", "Al", "As", "Ga", "As", "Al", "As", "Al", "As", "Al", "As", "Al", "As", "Al", "As", "Ga", "As", "Ga", "As", "Ga", "As", "Ga", "As", "Al", "As", "Ga", "As", "Ga", "As"], "positions_A": [[0.04, 11.266, 1.04], [7.885, 1.276, 2.994], [1.937, 2.747, 2.987], [1.992, 4.321, 0.912], [7.974, 0.023, 4.979], [0.011, 1.378, 7.047], [2.012, 2.789, 7.061], [2.1, 4.22, 5.118], [7.968, 5.685, 0.995], [0.015, 7.186, 2.906], [2.026, 8.572, 2.943], [1.996, 9.929, 1.014], [7.969, 5.702, 5.041], [0.01, 7.21, 7.151], [2.023, 8.588, 7.11], [1.987, 9.905, 5.019], [3.941, 11.224, 0.995], [4.082, 1.278, 2.999], [6.04, 2.719, 2.978], [6.008, 4.215, 1.017], [4.006, 11.276, 5.049], [3.989, 1.361, 7.066], [5.985, 2.78, 7.063], [5.905, 4.109, 5.005], [4.025, 5.672, 1.0], [3.988, 7.085, 3.008], [5.971, 8.515, 3.0], [5.986, 9.908, 1.001], [4.024, 5.685, 5.029], [3.998, 7.105, 7.042], [5.976, 8.524, 7.05], [6.002, 9.879, 5.029], [0.04, 11.266, 9.08], [7.885, 1.276, 11.034], [1.937, 2.747, 11.027], [1.992, 4.321, 8.953], [7.974, 0.023, 13.019], [0.011, 1.378, 15.087], [2.012, 2.789, 15.102], [2.1, 4.22, 13.159], [7.968, 5.685, 9.036], [0.015, 7.186, 10.946], [2.026, 8.572, 10.984], [1.996, 9.929, 9.054], [7.969, 5.702, 13.081], [0.01, 7.21, 15.191], [2.023, 8.588, 15.15], [1.987, 9.905, 13.059], [3.941, 11.224, 9.036], [4.082, 1.278, 11.039], [6.04, 2.719, 11.019], [6.008, 4.215, 9.058], [4.006, 11.276, 13.089], [3.989, 1.361, 15.107], [5.985, 2.78, 15.104], [5.905, 4.109, 13.045], [4.025, 5.672, 9.041], [3.988, 7.085, 11.049], [5.971, 8.515, 11.041], [5.986, 9.908, 9.042], [4.024, 5.685, 13.07], [3.998, 7.105, 15.082], [5.976, 8.524, 15.091], [6.002, 9.879, 13.07], [7.991, 0.003, 17.082], [0.001, 1.413, 19.085], [2.0, 2.827, 19.087], [1.997, 4.237, 17.083], [7.991, 0.006, 21.089], [7.991, 1.414, 23.091], [2.001, 2.828, 23.089], [1.996, 4.239, 21.088], [0.0, 5.653, 17.081], [0.0, 7.062, 19.086], [1.998, 8.476, 19.085], [1.998, 9.89, 17.083], [7.992, 5.654, 21.089], [0.001, 7.063, 23.09], [1.997, 8.48, 23.091], [1.997, 9.889, 21.088], [3.997, 11.301, 17.082], [3.995, 1.41, 19.083], [5.99, 2.826, 19.087], [5.995, 4.237, 17.082], [3.998, 0.003, 21.089], [3.996, 1.411, 23.093], [5.991, 2.827, 23.089], [5.996, 4.238, 21.088], [3.998, 5.647, 17.081], [3.996, 7.061, 19.085], [5.993, 8.473, 19.084], [5.994, 9.889, 17.083], [3.997, 5.647, 21.089], [3.994, 7.062, 23.091], [5.992, 8.476, 23.09], [5.995, 9.888, 21.087], [7.991, 0.003, 25.093], [0.001, 1.413, 27.096], [2.0, 2.827, 27.098], [1.997, 4.237, 25.094], [7.991, 0.006, 29.1], [7.991, 1.414, 31.102], [2.001, 2.828, 31.1], [1.996, 4.239, 29.099], [0.0, 5.653, 25.092], [0.0, 7.062, 27.097], [1.998, 8.476, 27.096], [1.998, 9.89, 25.094], [7.992, 5.654, 29.1], [0.001, 7.063, 31.101], [1.997, 8.48, 31.103], [1.997, 9.889, 29.099], [3.997, 11.301, 25.093], [3.995, 1.41, 27.094], [5.99, 2.826, 27.098], [5.995, 4.237, 25.093], [3.998, 0.003, 29.101], [3.996, 1.411, 31.104], [5.991, 2.827, 31.1], [5.996, 4.238, 29.099], [3.998, 5.647, 25.092], [3.996, 7.061, 27.096], [5.993, 8.473, 27.095], [5.994, 9.889, 25.094], [3.997, 5.647, 29.1], [3.994, 7.062, 31.102], [5.992, 8.476, 31.101], [5.995, 9.888, 29.098]]}, "superlattice_after_relaxing": {"cell_A": [[7.992, 0.0, 0.0], [0.0, 11.302, 0.0], [0.0, 0.0, 32.103]], "symbols": ["Zn", "S", "Cd", "Se", "Zn", "Se", "Zn", "Se", "Zn", "Se", "Zn", "S", "Cd", "Se", "Zn", "Se", "Zn", "Se", "Zn", "Se", "Zn", "Se", "Zn", "Se", "Zn", "Se", "Zn", "Se", "Zn", "Se", "Zn", "Se", "Zn", "S", "Cd", "Se", "Zn", "Se", "Zn", "Se", "Zn", "Se", "Zn", "S", "Cd", "Se", "Zn", "Se", "Zn", "Se", "Zn", "Se", "Zn", "Se", "Zn", "Se", "Zn", "Se", "Zn", "Se", "Zn", "Se", "Zn", "Se", "Al", "As", "Al", "As", "Al", "As", "Ga", "As", "Al", "As", "Al", "As", "Al", "As", "Al", "As", "Al", "As", "Ga", "As", "Ga", "As", "Ga", "As", "Ga", "As", "Al", "As", "Ga", "As", "Ga", "As", "Al", "As", "Al", "As", "Al", "As", "Ga", "As", "Al", "As", "Al", "As", "Al", "As", "Al", "As", "Al", "As", "Ga", "As", "Ga", "As", "Ga", "As", "Ga", "As", "Al", "As", "Ga", "As", "Ga", "As"], "positions_A": [[0.028, 11.272, 0.988], [7.885, 1.187, 3.006], [1.943, 2.655, 2.952], [1.993, 4.274, 0.895], [7.971, -0.065, 4.977], [0.008, 1.291, 7.042], [2.009, 2.705, 7.045], [2.095, 4.127, 5.091], [7.96, 5.677, 0.874], [0.011, 7.096, 2.866], [2.023, 8.472, 2.93], [1.985, 9.849, 0.983], [7.964, 5.617, 5.01], [0.007, 7.114, 7.135], [2.019, 8.494, 7.087], [1.984, 9.815, 4.998], [3.934, 11.219, 0.882], [4.077, 1.164, 2.973], [6.029, 2.614, 2.965], [6.005, 4.166, 1.04], [4.007, 11.185, 5.035], [3.987, 1.272, 7.054], [5.984, 2.695, 7.042], [5.9, 4.02, 4.984], [4.031, 5.664, 0.942], [3.987, 6.998, 3.013], [5.968, 8.425, 2.961], [5.985, 9.843, 0.96], [4.02, 5.595, 5.023], [3.995, 7.015, 7.034], [5.975, 8.435, 7.032], [6.002, 9.785, 5.004], [0.033, 11.182, 9.077], [7.887, 1.193, 11.028], [1.942, 2.671, 11.039], [1.991, 4.228, 8.947], [7.97, -0.077, 12.997], [0.003, 1.359, 15.038], [2.018, 2.809, 15.222], [2.098, 4.131, 13.185], [7.967, 5.598, 9.027], [0.014, 7.091, 10.951], [2.023, 8.485, 10.957], [1.989, 9.839, 9.031], [7.962, 5.609, 13.092], [0.001, 7.13, 15.223], [2.038, 8.533, 15.152], [1.985, 9.81, 13.029], [3.934, 11.137, 9.028], [4.078, 1.181, 11.045], [6.033, 2.628, 10.995], [6.004, 4.127, 9.039], [4.015, 11.169, 13.096], [4.001, 1.331, 15.096], [5.981, 2.822, 15.153], [5.9, 4.022, 13.011], [4.022, 5.587, 9.031], [3.983, 6.996, 11.042], [5.969, 8.424, 11.034], [5.982, 9.817, 9.032], [4.024, 5.589, 13.057], [4.008, 7.026, 15.068], [5.961, 8.529, 15.204], [6.007, 9.769, 13.083], [7.997, 0.037, 17.102], [0.007, 1.499, 19.072], [1.999, 2.923, 19.123], [1.99, 4.29, 17.113], [7.994, 0.091, 21.085], [7.994, 1.493, 23.095], [2.002, 2.911, 23.105], [1.996, 4.328, 21.117], [0.004, 5.694, 17.169], [0.003, 7.152, 19.121], [2.0, 8.569, 19.095], [2.009, 9.961, 17.093], [7.994, 5.743, 21.117], [0.005, 7.156, 23.106], [2.001, 8.573, 23.114], [2.0, 9.972, 21.106], [4.0, 11.339, 17.155], [3.995, 1.513, 19.099], [5.997, 2.919, 19.099], [6.01, 4.285, 17.069], [4.0, 0.088, 21.096], [3.996, 1.493, 23.101], [5.992, 2.908, 23.105], [6.001, 4.324, 21.108], [4.001, 5.652, 17.155], [4.0, 7.155, 19.088], [5.999, 8.568, 19.106], [5.993, 9.97, 17.118], [4.0, 5.733, 21.098], [3.995, 7.151, 23.1], [5.992, 8.564, 23.105], [5.998, 9.975, 21.107], [7.993, 0.088, 25.102], [0.003, 1.496, 27.108], [2.002, 2.909, 27.087], [1.997, 4.325, 25.099], [7.999, 0.091, 29.117], [8.005, 1.434, 31.155], [1.995, 2.837, 30.995], [1.995, 4.327, 29.075], [0.002, 5.741, 25.095], [-0.001, 7.146, 27.092], [2.0, 8.557, 27.13], [2.001, 9.974, 25.126], [7.997, 5.748, 29.094], [0.016, 7.14, 31.08], [1.998, 8.557, 31.143], [2.001, 9.972, 29.141], [4.001, 11.382, 25.098], [3.997, 1.498, 27.088], [5.992, 2.914, 27.118], [5.999, 4.322, 25.11], [3.994, 0.096, 29.093], [3.982, 1.444, 31.12], [5.996, 2.811, 31.059], [5.997, 4.325, 29.133], [4.0, 5.732, 25.1], [3.999, 7.144, 27.106], [5.994, 8.558, 27.099], [5.997, 9.976, 25.106], [3.992, 5.744, 29.121], [3.983, 7.13, 31.135], [5.993, 8.477, 31.005], [5.995, 9.987, 29.09]]}, "run_times": ["r²SCAN+rVV10 relaxation of a strained layer in VASP, 2 runs (32 atoms): 463 to 1,715 s each on 16 vCPUs (AMD EPYC, Intel Xeon).", "r²SCAN and HSE06 levels of a strained layer in VASP, 2 runs (32 atoms): 1,056 to 1,885 s each on 16 vCPUs (AMD EPYC).", "r²SCAN levels of a strained layer, without and with spin–orbit coupling, in VASP, 2 runs (32 atoms): 558 to 800 s each on 16 vCPUs (AMD EPYC).", "r²SCAN relaxation of the superlattice in VASP (128 atoms): 1,947 s on 60 vCPUs (AMD EPYC)."]}